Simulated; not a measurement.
{"formula": "Sr2Ni4SbAs3", "space_group": "P-4m2", "property": "Bader charges", "method": {"name": "r²SCAN, with Bader's analysis of the density", "program": "our DFT code", "known_error": "In our tests on over 100 crystals, our DFT code's and VASP's mean charges of an element differed by 0.01 e in the median, and by about 0.3 e at most, in perchlorates, where our DFT code's match a calculation with all the electrons."}, "notes": ["Sites are numbered by element in the order of the structure's list, and are given only where an element's atoms differ by 0.05 e or more.", "A Bader charge is not an oxidation state: in a salt it's usually smaller, and in an alloy it also counts how the atoms share the space.", "Our own script averages the atoms' charges, and gives any maximum of the density on a bond between two like atoms of a non-metal or metalloid to those atoms.", "Electrons between the atoms, as in an electride, count as an atom's unless the density has a maximum there.", "The values leave out spin–orbit coupling."], "values": {"mean_charges_e": {"Sr": 1.38, "Ni": -0.15, "Sb": -0.07, "As": -0.7}, "charges_of_unlike_sites_e": {"Ni1": -0.03, "Ni2": -0.03, "Ni3": -0.26, "As1": -0.51, "As2": -0.79}, "mean_basin_volumes_Å3": {"Sr": 17.3, "Ni": 14.5, "Sb": 22.6, "As": 21.7}}, "structure": {"cell": {"a": 4.289, "c": 9.808}, "sites": [["Sr", "2g", 0, 0.5, 0.2383], ["Ni", "1a", 0, 0, 0], ["Ni", "1b", 0.5, 0.5, 0], ["Ni", "2g", 0, 0.5, 0.6312], ["Sb", "1c", 0.5, 0.5, 0.5], ["As", "1d", 0, 0, 0.5], ["As", "2g", 0, 0.5, 0.8786]], "relaxed_in": "r²SCAN", "starting_structure": "a calculated one from the Alexandria database"}, "ground_state": {"method": "r²SCAN", "program": "our DFT code", "energy_above_hull_meV_per_atom": 69, "magnetic_order": "none"}, "run_times": {"this_property": ["Our DFT code, r²SCAN single point with Bader charges (10 atoms, 486 k-points): 67 s on 4 vCPUs (Intel Xeon)."]}}